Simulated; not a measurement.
{"formula": "K2MgPa2Se6", "space_group": "C2/m", "property": "band gap", "method": {"name": "HSE06, without phonons or spin–orbit coupling", "program": "dft", "known_error": "We have no test on such magnets, and in our tests on four magnetic dioxides of actinides HSE06 missed the measured gap by 0.3 eV on average."}, "notes": ["HSE06's band edges were sought on its k-mesh, at points where the ground state's bands lie at or near their edges, and where its own levels pointed to a narrower gap. So a place that symmetry doesn't fix is usually taken from those bands, and is only rough.", "HSE06 with spin–orbit coupling isn't set up here for magnets.", "Spin–orbit coupling, which is left out, splits a partly filled f shell, and may change this gap markedly.", "Coordinates of k are in the reciprocal axes of the conventional cell.", "The remaining notes are on the crystal's structure and ground state.", "Few compounds of Pa have been made, so a missing competing phase is likelier than usual.", "A partly filled 5f shell has several states in r²SCAN, and a calculation can end in one that is up to 0.1 eV per atom above the lowest, with another gap and another ranking of the magnetic orders.", "r²SCAN puts the filled 5f levels of protactinium too high and the empty ones too low, so the real gap may be much wider than r²SCAN's.", "r²SCAN+rVV10 can choose the wrong magnetic order, or give one to a crystal that really has none."], "caution": "The crystal's structure or ground state is in some doubt; see the notes after the results.", "values": {"band_gap_eV": 2.19, "gap_type": "indirect, but nearly direct", "valence_top_at": "zone-boundary point k = (0, 1, 0)", "conduction_bottom_at": "near k = (0.33, 1, −0.33)", "least_direct_gap_eV": 2.2, "least_direct_gap_at": "near k = (0.33, 1, −0.33)", "band_gap_with_spin_orbit_eV": null}, "structure": {"cell": {"a": 7.161, "b": 12.409, "c": 8.043, "beta": 107.14}, "sites": [["K", "4g", 0, 0.1663, 0], ["Mg", "2c", 0, 0, 0.5], ["Pa", "4h", 0, 0.3337, 0.5], ["Se", "4i", 0.2576, 0, 0.2988], ["Se", "8j", 0.2325, 0.1649, 0.7037]], "relaxed_in": "r²SCAN+rVV10", "starting_structure": "a calculated one from the Alexandria database"}, "ground_state": {"method": "r²SCAN+rVV10", "program": "dft", "energy_above_hull_meV_per_atom": 30, "band_gap_eV": 0.78, "band_gap_with_spin_orbit_eV": 0.6, "magnetic_order": "antiferromagnetic"}, "notes_on_the_results": {"notes": ["The remaining notes are on the crystal's structure and ground state.", "The ground state's moments on protactinium are the spins alone, without the orbital moments that spin–orbit coupling brings. The real moments on protactinium, and their order, may be quite different, or they may vanish."]}, "run_times": {"this_property": ["HSE06 single point with band energies, 2 runs (11 atoms, 3×3×3 k-mesh, bands at 6 k-points, spin-polarised): 3.0 to 9.3 min each on 16 vCPUs.", "PBEsol+U single point, 2 runs (11 atoms, 8 k-points, spin-polarised): 30 s to 2.8 min each on 4 vCPUs (Intel Xeon).", "PBEsol+U search for the lowest filling of the orbitals (11 atoms, 8 k-points, spin-polarised, light settings): 4.3 min on 4 vCPUs (Intel Xeon).", "Together these used 3.8 vCPU-hours."]}}